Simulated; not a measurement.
{"formula": "Ag5GaTe6", "space_group": "C2/m", "property": "plasma frequency and Fermi velocity", "method": {"name": "r²SCAN+rVV10", "program": "The DFT code and BoltzTraP2 26.3.1", "known_error": "In our tests on 28 metals, its plasma frequencies missed the measured ones by 13% in the median and were mostly too high, most of all in the magnets Fe and FeSn, at 1.7 and 2.6 times the measured."}, "notes": ["BoltzTraP2 interpolated the bands from 4578 irreducible k-points. The sums over the Fermi surface are at 300 K, without spin–orbit coupling. The plasma frequency is Drude's, unscreened. All electrons are taken to have one mean free path λ, which isn't calculated. Correlations that make electrons heavier are left out."], "values": {"plasma_frequency_eV": 3.65, "rms_fermi_velocity_1e5_m_per_s": 5.3, "resistivity_times_mean_free_path_1e-16_ohm_m2": 21.1, "lowest_plasma_frequency_eV": 3.4, "highest_plasma_frequency_eV": 3.86, "resistivity_times_mean_free_path_along_best_axis_1e-16_ohm_m2": 19.3, "resistivity_times_mean_free_path_along_worst_axis_1e-16_ohm_m2": 24.0}, "structure": {"cell": {"a": 7.177, "b": 12.263, "c": 7.117, "beta": 110.32}, "sites": [["Ag", "2a", 0, 0, 0], ["Ag", "4g", 0, 0.3393, 0], ["Ag", "4h", 0, 0.1716, 0.5], ["Ga", "2d", 0, 0.5, 0.5], ["Te", "4i", 0.2335, 0, 0.7283], ["Te", "8j", 0.2271, 0.3372, 0.7547]], "relaxed_in": "r²SCAN+rVV10", "starting_structure": "a calculated one from the Alexandria database"}, "ground_state": {"method": "r²SCAN+rVV10", "program": "dft", "energy_above_hull_meV_per_atom": 67, "magnetic_order": "none"}, "notes_on_the_results": {"notes": ["The plasma frequency is 3.86 eV at 12° from [101], 3.68 along b and 3.40 at 12° from [10−1], with a root mean square of 3.65. On their own k-mesh, these sums have 0.44 states per eV and atom at the Fermi level.", "The resistivity times λ is 19.3 × 10⁻¹⁶ Ω m² at 12° from [101], 20.4 along b and 24.0 at 12° from [10−1], with a harmonic mean of 21.1."]}, "run_times": {"this_property": ["r²SCAN+rVV10 single point with band energies, 14 runs (12 atoms, 180 k-points): from 26 s (bands at 84 k-points) to 88 s (bands at 320 k-points) on 16 vCPUs, summing to 13 min.", "BoltzTraP2, band interpolation and Boltzmann transport, 4 runs (12 atoms, 5 bands): from 4 s (84 irreducible k-points) to 13 s (1,549 irreducible k-points) on 4 vCPUs (AMD EPYC), summing to 26 s.", "BoltzTraP2, band interpolation and Boltzmann transport (12 atoms, 5 bands, 4,578 irreducible k-points): 81 s on 32 vCPUs (AMD EPYC).", "Together these used 4.2 vCPU-hours."]}}